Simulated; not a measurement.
{"formula": "Au0.746Pt0.254", "space_group": "Fm-3m", "property": "random alloy", "of": {"alloy": "Au1-xPtx", "x": 0.254}, "method": {"name": "r²SCAN on a special quasirandom cell of 63 atoms, at 0 K and without the entropy of mixing", "program": "The DFT code, and icet 4.0 for the arrangement", "known_error": "In our tests on six alloys of two metals, the mixing energy missed the measured or fitted one by 17 meV per atom on average, and by 48 in Cu–Au."}, "notes": ["Neither end member was found to have moments, and the cell was calculated without spin.", "The distances are means over each shared site's 12 nearest atoms.", "The formation energy is relative to fcc Au and fcc Pt.", "Our list of phases has no other structure of this formula, so none was compared."], "structure": {"cell": {"a": 4.073}, "sites": [[{"Au": 0.746, "Pt": 0.254}, "4a", 0, 0, 0]], "relaxed_in": "r²SCAN", "starting_structure": "one between the relaxed Au and Pt, both begun in the structure of Au, which is a measured one from the Crystallography Open Database"}, "values": {"mixing_energy_meV_per_atom": 16.8, "interaction_parameter_eV_per_shared_site": 0.089, "formation_energy_eV_per_atom": 0.018, "density_g_per_cm3": 19.32, "volume_Å3_per_atom": 16.89, "volume_above_vegards_law_percent": -0.3, "mean_nearest_neighbour_distances_Å": {"Au–Au": 2.89, "Au–Pt": 2.87, "Pt–Pt": 2.85}}, "ground_state": {"method": "r²SCAN", "program": "dft", "energy_above_hull_meV_per_atom": 17}, "notes_on_the_results": {"notes": ["The mixing energy takes the end members on their usual meshes, and would be 19.0 meV per atom with them on the cell's own k-points. In our tests on small cells of metals, the k-points left errors of up to 4 meV per atom in the mixing energy.", "The structure is the supercell's average, in Au's symmetry, and the atoms lie up to 0.09 Å from its sites. A learned potential took the relaxation's first steps, and DFT finished it."]}, "run_times": {"this_property": ["r²SCAN single point, 11 runs: from 1 s (1 atom, 14×14×14 k-mesh, light settings) to 35 s (1 atom, 6,300 k-points) on 4 vCPUs, summing to 93 s.", "r²SCAN single point (63 atoms, 100 k-points): 18 min on 16 vCPUs (AMD EPYC).", "r²SCAN relaxation, 4 runs (1 atom): from 7 s (17×17×17 k-mesh, 5 steps) to 10 s (23×23×23 k-mesh, 4 steps) on 4 vCPUs, summing to 32 s.", "r²SCAN relaxation (63 atoms, 48 k-points, 5 steps): 42 min on 16 vCPUs (AMD EPYC).", "r²SCAN single point with band energies, 2 runs (1 atom, 14×14×14 k-mesh): 2 s (bands at 332 k-points) and 2 s (bands at 376 k-points) on 4 vCPUs (Intel Xeon).", "r²SCAN single point with density of states (1 atom, 20×20×20 k-mesh): 2 s on 4 vCPUs (Intel Xeon).", "r²SCAN+SOC single point with density of states (1 atom, 20×20×20 k-mesh): 10 s on 4 vCPUs (Intel Xeon).", "The learned potential PET-MAD, first guess at the structure, which DFT may not use (1 atom): 11 s on 4 vCPUs (AMD EPYC).", "The learned potential PET-MAD, relaxations of the shaken end members, with the choice of their supercell (63 atoms): 58 s on 4 vCPUs (AMD EPYC).", "icet and the learned potential PET-MAD, search for a special quasirandom structure, and its relaxation to start DFT from (63 atoms): 48 s on 4 vCPUs (AMD EPYC).", "Together these used 16 vCPU-hours.", "Of these, the runs added for a random alloy's supercell used 16 vCPU-hours.", "Its runs, timed or not, include those on its pure end members."]}}